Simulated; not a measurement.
{"formula": "Y5Ta2O12", "space_group": "C2/m", "property": "Bader charges", "method": {"name": "r²SCAN, with Bader's analysis of the density", "program": "our DFT code", "known_error": "In our tests on over 100 crystals, our DFT code's and VASP's mean charges of an element differed by 0.01 e in the median, and by about 0.3 e at most, in perchlorates, where our DFT code's match a calculation with all the electrons."}, "notes": ["Sites are numbered by element in the order of the structure's list, and are given only where an element's atoms differ by 0.05 e or more.", "A Bader charge is not an oxidation state: in a salt it's usually smaller, and in an alloy it also counts how the atoms share the space.", "Our own script averages the atoms' charges, and gives any maximum of the density on a bond between two like atoms of a non-metal or metalloid to those atoms.", "Electrons between the atoms, as in an electride, count as an atom's unless the density has a maximum there.", "The values leave out spin–orbit coupling."], "values": {"mean_charges_e": {"Y": 2.25, "Ta": 2.75, "O": -1.4}, "charges_of_unlike_sites_e": {"Y1": 2.3, "Y2": 2.22, "Y3": 2.26, "O1": -1.34, "O2": -1.38, "O3": -1.46, "O4": -1.38}, "mean_basin_volumes_Å3": {"Y": 12.6, "Ta": 9.4, "O": 14.4}}, "structure": {"cell": {"a": 12.371, "b": 5.854, "c": 7.373, "beta": 107.43}, "sites": [["Y", "2a", 0, 0, 0], ["Y", "4i", 0.3014, 0, 0.1366], ["Y", "4i", 0.3082, 0, 0.6746], ["Ta", "4h", 0, 0.2424, 0.5], ["O", "4i", 0.0008, 0, 0.3068], ["O", "4i", 0.499, 0, 0.6946], ["O", "8j", 0.1542, 0.2504, 0.0741], ["O", "8j", 0.1649, 0.2656, 0.5845]], "relaxed_in": "r²SCAN", "starting_structure": "a calculated one from the Alexandria database"}, "ground_state": {"method": "r²SCAN", "program": "our DFT code", "energy_above_hull_meV_per_atom": 37, "magnetic_order": "none"}, "run_times": {"this_property": ["Our DFT code, r²SCAN single point with Bader charges (19 atoms, 405 k-points): 18 s on 16 vCPUs (AMD EPYC)."]}}